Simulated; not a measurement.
{"formula": "MnFe5(PO4)6", "space_group": "P1", "property": "band gap", "method": {"name": "HSE06, without phonons or spin–orbit coupling", "program": "dft", "known_error": "In our tests on 44 magnetic insulators of 3d metals, HSE06 missed the measured gap, mostly an edge of absorption, by 0.7 eV on average, and was usually too wide."}, "notes": ["Coordinates of k are in the reciprocal axes of the conventional cell.", "The remaining notes are on the crystal's structure and ground state.", "r²SCAN+U can choose the wrong magnetic order, or give one to a crystal that really has none.", "With a U, an order of the d orbitals can distort a crystal far more than it really does."], "caution": "The crystal's structure or ground state is in some doubt; see the notes after the results.", "structure": {"cell": {"a": 8.272, "b": 8.349, "c": 8.423, "alpha": 61.23, "beta": 61.96, "gamma": 61.99}, "sites": [["Mn", "1a", 0, 0, 0], ["Fe", "1a", 0.2145, 0.2061, 0.2064], ["Fe", "1a", 0.3604, 0.3541, 0.3542], ["Fe", "1a", 0.5099, 0.4986, 0.4995], ["Fe", "1a", 0.7128, 0.7086, 0.7062], ["Fe", "1a", 0.8638, 0.8519, 0.8483], ["P", "1a", 0.1115, 0.3987, 0.8069], ["P", "1a", 0.3126, 0.8991, 0.5994], ["P", "1a", 0.4048, 0.808, 0.1016], ["P", "1a", 0.612, 0.3062, 0.904], ["P", "1a", 0.8089, 0.1044, 0.4035], ["P", "1a", 0.9114, 0.6057, 0.3059], ["O", "1a", 0.0393, 0.2401, 0.8516], ["O", "1a", 0.108, 0.9084, 0.7473], ["O", "1a", 0.1144, 0.4507, 0.2901], ["O", "1a", 0.1872, 0.3568, 0.9593], ["O", "1a", 0.2477, 0.8529, 0.0277], ["O", "1a", 0.2635, 0.4157, 0.6045], ["O", "1a", 0.3001, 0.104, 0.4466], ["O", "1a", 0.3624, 0.9614, 0.1751], ["O", "1a", 0.3646, 0.7462, 0.5208], ["O", "1a", 0.4183, 0.6039, 0.257], ["O", "1a", 0.457, 0.2894, 0.1044], ["O", "1a", 0.4633, 0.8549, 0.6807], ["O", "1a", 0.5422, 0.3493, 0.7465], ["O", "1a", 0.6051, 0.2612, 0.4212], ["O", "1a", 0.6085, 0.7942, 0.9484], ["O", "1a", 0.686, 0.4606, 0.863], ["O", "1a", 0.7565, 0.5345, 0.3401], ["O", "1a", 0.7701, 0.1032, 0.9169], ["O", "1a", 0.7965, 0.9487, 0.6075], ["O", "1a", 0.843, 0.0312, 0.2564], ["O", "1a", 0.8664, 0.6722, 0.4642], ["O", "1a", 0.9267, 0.7656, 0.1033], ["O", "1a", 0.9547, 0.6008, 0.7941], ["O", "1a", 0.9658, 0.1791, 0.3588]], "relaxed_in": "r²SCAN+U (U = 1.7 eV on Mn and 2.5 eV on Fe)", "starting_structure": "a calculated one from the Alexandria database"}, "values": {"band_gap_eV": 2.37, "gap_type": "direct", "valence_top_at": "zone-boundary point k = (0, 0.5, 0)", "conduction_bottom_at": "zone-boundary point k = (0, 0.5, 0)", "least_direct_gap_eV": 2.37, "sizes_of_the_largest_moments_within_atomic_spheres_μB": {"Fe": 4.14, "Mn": 3.27}}, "ground_state": {"method": "r²SCAN+U", "program": "dft", "energy_above_hull_meV_per_atom": 49, "band_gap_eV": 1.22, "magnetic_order": "ferrimagnetic"}, "notes_on_the_results": {"notes": ["Both edges belong to the minority spin.", "The conduction bands are as low at the zone-boundary point k = (0.5, 0, 0), to within 0.01 eV.", "The remaining notes are on the crystal's structure and ground state.", "The crystal's relaxation began in space group R3 with 36 atoms in the primitive cell, and didn't keep that symmetry."]}, "run_times": {"this_property": ["HSE06 single point with band energies (36 atoms, 3×3×3 k-mesh, bands at 9 k-points, spin-polarised): 1.8 min on 32 vCPUs (AMD EPYC)."]}}